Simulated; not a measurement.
{"formula": "Tl6I5F", "space_group": "C2/m", "property": "orbital make-up of the electronic states", "method": {"name": "r²SCAN+rVV10, with Löwdin's projections of the states", "program": "our DFT code", "known_error": "In our tests on 61 crystals, our DFT code and VASP agreed within 0.05 eV on a centre and 1 point on a share nine times in ten, but another choice of orbitals often changes a share by 10 to 60% of itself, and typically moves a centre by 0.1 eV, or by 0.3 for an early metal's d and 0.7 for a metal's p."}, "notes": ["Our DFT code projects the states on free atoms' orbitals, made orthogonal by Löwdin's method, and our own script averages over energy, so counts and shares are approximate.", "A shell's centre is the mean energy of the middle 80% of its filled states, over all its element's atoms, and its marks are the means around their 10% and 90% points. Its count includes its share of the bonds, so a formally empty shell has one too.", "What a shell has below the lowest energy that is counted, as in the 2s bands of N, O and F, is left out, so its count can be short.", "Energies are from the valence-band top, and states are counted down to −12 eV, or −17 for Tl 6s. A shell may have gaps between its marks, so its centre is a mean and needn't be a level. Weight in a distant band can pull a mark far out, and the centre too.", "The shares of the highest filled and the lowest empty state are means over any states that are degenerate with them. Those within 0.3 eV can differ, since a flatter band nearby can outweigh that state.", "The rest of the states lies in shells that aren't named, such as most elements' outer s, or in no orbital, as between the atoms.", "These states are calculated without spin–orbit coupling, which would split I 5p and Tl 6p.", "The remaining notes are on the crystal's structure and ground state.", "Without spin–orbit coupling, the gap in r²SCAN+rVV10 of a halide of Tl or Pb is typically about 10% too narrow.", "With spin–orbit coupling a gap in r²SCAN+rVV10 is usually too narrow, so it needn't be nearer the real one than the gap without."], "structure": {"cell": {"a": 7.896, "b": 14.857, "c": 8.17, "beta": 113.49}, "sites": [["Tl", "4i", 0.3308, 0, 0.7307], ["Tl", "8j", 0.209, 0.3518, 0.7157], ["I", "2a", 0, 0, 0], ["I", "4g", 0, 0.3045, 0], ["I", "4h", 0, 0.1496, 0.5], ["F", "2d", 0, 0.5, 0.5]], "relaxed_in": "r²SCAN+rVV10", "starting_structure": "a calculated one from the Alexandria database"}, "values": {"filled_shells": {"Tl 6s": {"electrons_per_atom": 1.9, "centre_eV": -4.24, "lower_mark_eV": -5.7, "upper_mark_eV": -0.8}, "Tl 6p": {"electrons_per_atom": 0.8, "centre_eV": -2.58, "lower_mark_eV": -6.1, "upper_mark_eV": -1.0}, "I 5p": {"electrons_per_atom": 5.2, "centre_eV": -1.65, "lower_mark_eV": -3.7, "upper_mark_eV": -0.7}, "F 2p": {"electrons_per_atom": 5.6, "centre_eV": -3.32, "lower_mark_eV": -5.1, "upper_mark_eV": -2.2}}, "shares_within_0.3_eV_of_the_valence_band_top_percent": {"I 5p": 61, "Tl 6s": 32, "Tl 6p": 4, "F 2p": 2, "the rest": 1}, "shares_within_0.3_eV_of_the_conduction_band_bottom_percent": {"Tl 6p": 80, "I 5p": 4, "Tl 6s": 3, "the rest": 14}, "shares_of_the_highest_filled_state_percent": {"I 5p": 62, "Tl 6s": 33, "F 2p": 3, "Tl 6p": 1}, "shares_of_the_lowest_empty_state_percent": {"Tl 6p": 83, "Tl 6s": 2, "the rest": 15}}, "ground_state": {"method": "r²SCAN+rVV10", "program": "our DFT code", "energy_above_hull_meV_per_atom": 52, "magnetic_order": "none"}, "run_times": {"this_property": ["Our DFT code, r²SCAN+rVV10 single point with density of states (12 atoms, 4×4×4 k-mesh, 648-point k-mesh for the density of states): 77 s on 16 vCPUs (Intel Xeon)."]}}